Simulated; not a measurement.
{"formula": "Sr4MoO6", "space_group": "C2/c", "property": "infrared spectrum", "method": {"name": "r²SCAN+U (U = 2.7 eV on Mo), from the harmonic vibrations at Γ and the Born charges, with those charges from Berry phases, and with the electronic permittivity in HSE06", "program": "dft", "known_error": "In our tests of r²SCAN on 200 measured infrared and Raman lines of 41 crystals, half of the frequencies were within 1.6% and nine in ten within 7%, soft ones worst, but no intensity was compared with a measurement; none of those tests was on a magnet."}, "notes": ["In our tests HSE06's electronic permittivity was 5% below the measured one in MnO, and 7 to 25% below PBEsol+U's in four oxides.", "By symmetry, the optical modes are 14Ag + 16Bg, seen in Raman spectra alone; and 16Au + 17Bu, seen in infrared spectra alone.", "Only a few kinds of bond are examined in naming a mode's motion, so it may also stretch others.", "The lines are at their harmonic, transverse frequencies. Stability away from Γ wasn't calculated. Intensities are areas, averaged over directions and for a mole of the formula as it's written. A relative one has the largest as 100, and is null where symmetry forbids the line. Brackets give the direction of the field that is absorbed. Only the main shares of the kinetic energy are given.", "The remaining notes are on the crystal's structure and ground state.", "The gap in r²SCAN+U may be too narrow, but a U on Mo or W can also open a gap in a crystal that is really a metal.", "r²SCAN+U can choose the wrong magnetic order, or give one to a crystal that really has none.", "With a U, an order of the d orbitals can distort a crystal far more than it really does."], "caution": "Some of these results are doubtful; see the notes after them.", "structure": {"cell": {"a": 9.763, "b": 9.765, "c": 7.01, "beta": 90.74}, "sites": [["Sr", "4e", 0, 0.1109, 0.25], ["Sr", "4e", 0, 0.745, 0.25], ["Sr", "8f", 0.1823, 0.4289, 0.3886], ["Mo", "4c", 0.25, 0.25, 0], ["O", "8f", 0.0735, 0.3547, 0.0588], ["O", "8f", 0.135, 0.0826, 0.9301], ["O", "8f", 0.2415, 0.3184, 0.7127]], "relaxed_in": "r²SCAN+U (U = 2.7 eV on Mo)", "starting_structure": "a calculated one from the Alexandria database"}, "values": {"infrared_active_lines": 33, "strongest_line_cm-1": 261, "its_intensity_km_per_mol": 1155, "total_intensity_km_per_mol": 8311, "highest_polar_longitudinal_frequency_cm-1": 593, "lines": [{"frequency_cm-1": 77, "symmetry": "Ag", "relative_intensity": null, "raman_active": true, "kinetic_energy": "Sr 88%"}, {"frequency_cm-1": 78, "symmetry": "Bg", "relative_intensity": null, "raman_active": true, "kinetic_energy": "Sr 86%"}, {"frequency_cm-1": 98, "symmetry": "Au (∥ b)", "relative_intensity": 3, "raman_active": false, "kinetic_energy": "Sr 78%, Mo 16%"}, {"frequency_cm-1": 100, "symmetry": "Bu (⊥ b)", "relative_intensity": 5, "raman_active": false, "kinetic_energy": "Sr 80%"}, {"frequency_cm-1": 108, "symmetry": "Ag", "relative_intensity": null, "raman_active": true, "kinetic_energy": "Sr 100%"}, {"frequency_cm-1": 112, "symmetry": "Au (∥ b)", "relative_intensity": 0, "raman_active": false, "kinetic_energy": "Sr 87%"}, {"frequency_cm-1": 112, "symmetry": "Bg", "relative_intensity": null, "raman_active": true, "kinetic_energy": "Sr 98%"}, {"frequency_cm-1": 114, "symmetry": "Bg", "relative_intensity": null, "raman_active": true, "kinetic_energy": "Sr 99%"}, {"frequency_cm-1": 114, "symmetry": "Bu (⊥ b)", "relative_intensity": 1, "raman_active": false, "kinetic_energy": "Sr 84%"}, {"frequency_cm-1": 115, "symmetry": "Ag", "relative_intensity": null, "raman_active": true, "kinetic_energy": "Sr 99%"}, {"frequency_cm-1": 124, "symmetry": "Bu (⊥ b)", "relative_intensity": 4, "raman_active": false, "kinetic_energy": "Sr 76%, Mo 17%"}, {"frequency_cm-1": 132, "symmetry": "Bu (⊥ b)", "relative_intensity": 4, "raman_active": false, "kinetic_energy": "Sr 89%"}, {"frequency_cm-1": 139, "symmetry": "Au (∥ b)", "relative_intensity": 2, "raman_active": false, "kinetic_energy": "Sr 89%"}, {"frequency_cm-1": 145, "symmetry": "Ag", "relative_intensity": null, "raman_active": true, "kinetic_energy": "Sr 95%"}, {"frequency_cm-1": 149, "symmetry": "Bg", "relative_intensity": null, "raman_active": true, "kinetic_energy": "Sr 96%"}, {"frequency_cm-1": 152, "symmetry": "Bu (⊥ b)", "relative_intensity": 0, "raman_active": false, "kinetic_energy": "Sr 48%, Mo 35%, O 17%"}, {"frequency_cm-1": 159, "symmetry": "Au (∥ b)", "relative_intensity": 2, "raman_active": false, "kinetic_energy": "Sr 63%, Mo 22%, O 15%"}, {"frequency_cm-1": 164, "symmetry": "Bg", "relative_intensity": null, "raman_active": true, "kinetic_energy": "Sr 90%"}, {"frequency_cm-1": 170, "symmetry": "Bu (⊥ b)", "relative_intensity": 33, "raman_active": false, "kinetic_energy": "Sr 53%, Mo 24%, O 23%"}, {"frequency_cm-1": 172, "symmetry": "Ag", "relative_intensity": null, "raman_active": true, "kinetic_energy": "Sr 97%"}, {"frequency_cm-1": 172, "symmetry": "Au (∥ b)", "relative_intensity": 46, "raman_active": false, "kinetic_energy": "O 34%, Sr 33%, Mo 33%", "motion": "shifts MoO₆ groups"}, {"frequency_cm-1": 177, "symmetry": "Bg", "relative_intensity": null, "raman_active": true, "kinetic_energy": "Sr 64%, O 36%"}, {"frequency_cm-1": 182, "symmetry": "Bg", "relative_intensity": null, "raman_active": true, "kinetic_energy": "O 57%, Sr 43%", "motion": "turns MoO₆ groups"}, {"frequency_cm-1": 182, "symmetry": "Au (∥ b)", "relative_intensity": 27, "raman_active": false, "kinetic_energy": "Sr 59%, O 31%"}, {"frequency_cm-1": 185, "symmetry": "Bu (⊥ b)", "relative_intensity": 28, "raman_active": false, "kinetic_energy": "Sr 47%, O 43%"}, {"frequency_cm-1": 203, "symmetry": "Au (∥ b)", "relative_intensity": 0, "raman_active": false, "kinetic_energy": "Mo 62%, O 32%", "motion": "shifts MoO₆ groups"}, {"frequency_cm-1": 209, "symmetry": "Bu (⊥ b)", "relative_intensity": 12, "raman_active": false, "kinetic_energy": "O 81%, Sr 19%", "motion": "bends MoO₆ groups"}, {"frequency_cm-1": 215, "symmetry": "Ag", "relative_intensity": null, "raman_active": true, "kinetic_energy": "O 100%", "motion": "turns MoO₆ groups"}, {"frequency_cm-1": 226, "symmetry": "Bg", "relative_intensity": null, "raman_active": true, "kinetic_energy": "Sr 86%"}, {"frequency_cm-1": 246, "symmetry": "Ag", "relative_intensity": null, "raman_active": true, "kinetic_energy": "O 96%", "motion": "turns MoO₆ groups"}, {"frequency_cm-1": 248, "symmetry": "Bg", "relative_intensity": null, "raman_active": true, "kinetic_energy": "O 95%", "motion": "turns MoO₆ groups"}, {"frequency_cm-1": 261, "symmetry": "Bu (⊥ b)", "relative_intensity": 100, "raman_active": false, "kinetic_energy": "Sr 52%, O 34%"}, {"frequency_cm-1": 266, "symmetry": "Au (∥ b)", "relative_intensity": 5, "raman_active": false, "kinetic_energy": "O 81%", "motion": "bends MoO₆ groups"}, {"frequency_cm-1": 275, "symmetry": "Bg", "relative_intensity": null, "raman_active": true, "kinetic_energy": "O 83%, Sr 17%", "motion": "turns MoO₆ groups"}, {"frequency_cm-1": 277, "symmetry": "Ag", "relative_intensity": null, "raman_active": true, "kinetic_energy": "O 88%", "motion": "turns MoO₆ groups"}, {"frequency_cm-1": 294, "symmetry": "Au (∥ b)", "relative_intensity": 19, "raman_active": false, "kinetic_energy": "O 71%, Mo 27%", "motion": "bends MoO₆ groups"}, {"frequency_cm-1": 295, "symmetry": "Bu (⊥ b)", "relative_intensity": 17, "raman_active": false, "kinetic_energy": "O 59%, Mo 34%", "motion": "bends MoO₆ groups"}, {"frequency_cm-1": 304, "symmetry": "Au (∥ b)", "relative_intensity": 1, "raman_active": false, "kinetic_energy": "O 78%, Mo 18%", "motion": "bends MoO₆ groups"}, {"frequency_cm-1": 317, "symmetry": "Bu (⊥ b)", "relative_intensity": 2, "raman_active": false, "kinetic_energy": "O 83%", "motion": "bends MoO₆ groups"}, {"frequency_cm-1": 333, "symmetry": "Bg", "relative_intensity": null, "raman_active": true, "kinetic_energy": "O 97%", "motion": "bends MoO₆ groups"}, {"frequency_cm-1": 339, "symmetry": "Ag", "relative_intensity": null, "raman_active": true, "kinetic_energy": "O 98%", "motion": "bends MoO₆ groups"}, {"frequency_cm-1": 350, "symmetry": "Bu (⊥ b)", "relative_intensity": 35, "raman_active": false, "kinetic_energy": "O 89%", "motion": "bends MoO₆ groups"}, {"frequency_cm-1": 358, "symmetry": "Bg", "relative_intensity": null, "raman_active": true, "kinetic_energy": "O 94%", "motion": "bends MoO₆ groups"}, {"frequency_cm-1": 358, "symmetry": "Bu (⊥ b)", "relative_intensity": 75, "raman_active": false, "kinetic_energy": "O 74%, Mo 25%", "motion": "bends MoO₆ groups"}, {"frequency_cm-1": 362, "symmetry": "Au (∥ b)", "relative_intensity": 0, "raman_active": false, "kinetic_energy": "O 99%", "motion": "bends MoO₆ groups"}, {"frequency_cm-1": 379, "symmetry": "Ag", "relative_intensity": null, "raman_active": true, "kinetic_energy": "O 99%", "motion": "bends MoO₆ groups"}, {"frequency_cm-1": 387, "symmetry": "Bu (⊥ b)", "relative_intensity": 89, "raman_active": false, "kinetic_energy": "O 73%, Mo 23%", "motion": "bends MoO₆ groups"}, {"frequency_cm-1": 388, "symmetry": "Au (∥ b)", "relative_intensity": 30, "raman_active": false, "kinetic_energy": "O 90%", "motion": "bends MoO₆ groups"}, {"frequency_cm-1": 392, "symmetry": "Bg", "relative_intensity": null, "raman_active": true, "kinetic_energy": "O 97%", "motion": "bends MoO₆ groups"}, {"frequency_cm-1": 402, "symmetry": "Bu (⊥ b)", "relative_intensity": 18, "raman_active": false, "kinetic_energy": "O 93%", "motion": "stretches Mo–O antisymmetrically"}, {"frequency_cm-1": 402, "symmetry": "Au (∥ b)", "relative_intensity": 71, "raman_active": false, "kinetic_energy": "O 81%, Mo 19%", "motion": "stretches Mo–O antisymmetrically"}, {"frequency_cm-1": 414, "symmetry": "Bu (⊥ b)", "relative_intensity": 35, "raman_active": false, "kinetic_energy": "O 86%", "motion": "stretches Mo–O antisymmetrically"}, {"frequency_cm-1": 425, "symmetry": "Ag", "relative_intensity": null, "raman_active": true, "kinetic_energy": "O 100%", "motion": "stretches Mo–O antisymmetrically"}, {"frequency_cm-1": 433, "symmetry": "Au (∥ b)", "relative_intensity": 2, "raman_active": false, "kinetic_energy": "O 74%, Mo 25%"}, {"frequency_cm-1": 452, "symmetry": "Ag", "relative_intensity": null, "raman_active": true, "kinetic_energy": "O 100%", "motion": "bends MoO₆ groups"}, {"frequency_cm-1": 456, "symmetry": "Bg", "relative_intensity": null, "raman_active": true, "kinetic_energy": "O 100%", "motion": "stretches Mo–O antisymmetrically"}, {"frequency_cm-1": 479, "symmetry": "Au (∥ b)", "relative_intensity": 4, "raman_active": false, "kinetic_energy": "O 99%"}, {"frequency_cm-1": 488, "symmetry": "Bg", "relative_intensity": null, "raman_active": true, "kinetic_energy": "O 98%", "motion": "stretches Mo–O antisymmetrically"}, {"frequency_cm-1": 489, "symmetry": "Au (∥ b)", "relative_intensity": 23, "raman_active": false, "kinetic_energy": "O 85%", "motion": "stretches Mo–O antisymmetrically"}, {"frequency_cm-1": 489, "symmetry": "Bu (⊥ b)", "relative_intensity": 25, "raman_active": false, "kinetic_energy": "O 85%", "motion": "stretches Mo–O antisymmetrically"}, {"frequency_cm-1": 500, "symmetry": "Ag", "relative_intensity": null, "raman_active": true, "kinetic_energy": "O 98%", "motion": "stretches Mo–O antisymmetrically"}, {"frequency_cm-1": 598, "symmetry": "Bg", "relative_intensity": null, "raman_active": true, "kinetic_energy": "O 99%", "motion": "stretches Mo–O symmetrically"}, {"frequency_cm-1": 609, "symmetry": "Ag", "relative_intensity": null, "raman_active": true, "kinetic_energy": "O 100%", "motion": "stretches Mo–O symmetrically"}]}, "ground_state": {"method": "r²SCAN+U", "program": "dft", "energy_above_hull_meV_per_atom": 27, "magnetic_order": "antiferromagnetic"}, "notes_on_the_results": {"notes": ["The second strongest line, at 387 cm⁻¹, is 89% as strong as the strongest, so a small error could make them change places.", "The Born charges, as means over directions and each element's atoms, are 2.51 for Sr, 4.28 for Mo and −2.39 for O. A line's dipole needn't follow from the mean Born charges, since their principal values run from 1.74 to 3.80 for Sr and from −3.53 to −1.77 for O.", "The remaining notes are on the crystal's structure and ground state.", "The crystal's relaxation began in space group R-3c with 22 atoms in the primitive cell, and didn't keep that symmetry."]}, "run_times": {"this_property": ["r²SCAN+U finite-difference Γ-point phonons with their ground state (44 atoms, 24 k-points, spin-polarised): 29 min on 16 vCPUs (AMD EPYC).", "r²SCAN+U single point with Berry-phase polarisation, 34 runs (44 atoms, 36 k-points, spin-polarised): 24 s to 1.7 min each on 16 vCPUs (AMD EPYC), summing to 48 min.", "HSE06 single point (44 atoms, 8 k-points, spin-polarised): 16 min on 16 vCPUs (AMD EPYC).", "HSE06 DFPT permittivity and Born charges with their ground state (44 atoms, 8 k-points, spin-polarised): 54 min on 32 vCPUs (AMD EPYC).", "Together these used 53 vCPU-hours."]}}